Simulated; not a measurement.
{"series": "Loss of a proton from M(VI) with 2 × phosphate, at a net charge of 0", "what_changes": "the element M", "about": "These values are gathered from the members' own records, and the series may have further members that aren't given here. A pair of members is compared in the methods that have both. The methods disagree on it if two put it in opposite orders, each by more than any stated margin, and it's otherwise too close to tell if one is within that margin. Signs are counted likewise. A percentage is null where the mean size is within the margin. Agreement between methods doesn't show that they're right.", "quantities": [{"quantity": "pKa, with 12 outer waters", "methods_and_checks": ["Single points in def2-TZVPD and SMD water, with any CCSD(T) in a local approximation (DLPNO) and near its basis limit, on B3LYP-D4's structures and vibrations of the lowest forms that a learned potential proposed, at 25 °C. Any CCSD(T) has ωB97M-V's outer waters. All methods share their arrangements, which scatter by about 6 kJ/mol a solute, so small differences between members may be chance. Against 183 pKa values of complexes and oxoacids that were measured, or follow from measured constants, ωB97M-V's values with 12 outer waters were 1.6 powers of ten off on average (26% of their mean size), with a mean error of −0.3. The other methods' average misses were: PBE0-D3(BJ) 2.2, r²SCAN-D4 2.6, CCSD(T) 2.1 (on 81). Between like-charged cases that differ only in the ion or the ligand, the 1548 changes were off by 55% of their measured mean size, and 90% of the 1221 of a power of ten or more had the right sign. Within one oxidation state, the 563 changes were off by 80% of their measured mean size, and 85% of the 362 of a power of ten or more had the right sign. The check of ωB97M-V, whose marks were 2 powers of ten, 50% and 85%, was missed. "], "members": [{"member": "Mo", "note": "[MoO₂(H₂PO₄)₂(H₂O)₂] ⇌ [MoO₂(H₂PO₄)₂(OH)(H₂O)]⁻ + H⁺.", "ωB97M-V": -0.2, "PBE0-D3(BJ)": -0.4, "r²SCAN-D4": -0.6}, {"member": "W", "note": "[WO(H₂PO₄)₂(OH)₂(H₂O)] ⇌ [WO₂(H₂PO₄)₂(OH)(H₂O)]⁻ + H⁺.", "ωB97M-V": 1.4, "PBE0-D3(BJ)": 1.3, "r²SCAN-D4": 1.2}], "agreement": {"margin": 0.5, "all methods": {"on_each_member's_sign": {"agree": 1, "disagree": 0, "too_close_to_tell": 1}, "on_each_pair's_order": {"agree": 1, "disagree": 0}}, "PBE0-D3(BJ) against ωB97M-V": {"on_each_member's_sign": {"agree": 1, "disagree": 0, "too_close_to_tell": 1}, "on_each_pair's_order": {"agree": 1, "disagree": 0}, "mean_difference": -0.15, "mean_absolute_difference_as_percent_of_the_mean_size": 18.7, "mean_absolute_difference_in_changes_between_members_as_percent_of_their_mean_size": 6.3}, "r²SCAN-D4 against ωB97M-V": {"on_each_member's_sign": {"agree": 1, "disagree": 0, "too_close_to_tell": 1}, "on_each_pair's_order": {"agree": 1, "disagree": 0}, "mean_difference": -0.3, "mean_absolute_difference_as_percent_of_the_mean_size": 37.5, "mean_absolute_difference_in_changes_between_members_as_percent_of_their_mean_size": 12.5}}}, {"quantity": "pKa, with no outer waters", "methods_and_checks": ["Single points in def2-TZVPD and SMD water, with any CCSD(T) in a local approximation (DLPNO) and near its basis limit, on B3LYP-D4's structures and vibrations of the lowest forms that a learned potential proposed, at 25 °C. Each species' form was chosen by ωB97M-V, allowing for outer waters, and so needn't be its lowest without them, or in another method. Against 184 pKa values of complexes and oxoacids that were measured, or follow from measured constants, ωB97M-V's values with no outer waters were 3.7 powers of ten off on average (61% of their mean size), with a mean error of −1.6. The other methods' average misses were: PBE0-D3(BJ) 3.7, r²SCAN-D4 3.6, LC-ωPBE-D3(BJ) 3.8, CCSD(T) 4.3 (on 98). Between like-charged cases that differ only in the ion or the ligand, the 1583 changes were off by 91% of their measured mean size, and 87% of the 1256 of a power of ten or more had the right sign. Within one oxidation state, the 564 changes were off by 118% of their measured mean size, and 85% of the 363 of a power of ten or more had the right sign. The check of ωB97M-V, whose marks were 2 powers of ten, 50% and 85%, was missed. "], "members": [{"member": "Mo", "note": "[MoO₂(H₂PO₄)₂(H₂O)₂] ⇌ [MoO₂(H₂PO₄)₂(OH)(H₂O)]⁻ + H⁺.", "ωB97M-V": -5.9, "PBE0-D3(BJ)": -3.6, "r²SCAN-D4": -4.8, "LC-ωPBE-D3(BJ)": -3.6}, {"member": "W", "note": "[WO(H₂PO₄)₂(OH)₂(H₂O)] ⇌ [WO₂(H₂PO₄)₂(OH)(H₂O)]⁻ + H⁺.", "ωB97M-V": -6.4, "PBE0-D3(BJ)": -3.4, "r²SCAN-D4": -4.3, "LC-ωPBE-D3(BJ)": -3.4}], "agreement": {"margin": 0.5, "all methods": {"on_each_member's_sign": {"agree": 2, "disagree": 0}, "on_each_pair's_order": {"agree": 0, "disagree": 0, "too_close_to_tell": 1}}, "PBE0-D3(BJ) against ωB97M-V": {"on_each_member's_sign": {"agree": 2, "disagree": 0}, "on_each_pair's_order": {"agree": 0, "disagree": 0, "too_close_to_tell": 1}, "mean_difference": 2.65, "mean_absolute_difference_as_percent_of_the_mean_size": 43.1, "mean_absolute_difference_in_changes_between_members_as_percent_of_their_mean_size": null}, "r²SCAN-D4 against ωB97M-V": {"on_each_member's_sign": {"agree": 2, "disagree": 0}, "on_each_pair's_order": {"agree": 0, "disagree": 0, "too_close_to_tell": 1}, "mean_difference": 1.6, "mean_absolute_difference_as_percent_of_the_mean_size": 26.0, "mean_absolute_difference_in_changes_between_members_as_percent_of_their_mean_size": null}, "LC-ωPBE-D3(BJ) against ωB97M-V": {"on_each_member's_sign": {"agree": 2, "disagree": 0}, "on_each_pair's_order": {"agree": 0, "disagree": 0, "too_close_to_tell": 1}, "mean_difference": 2.65, "mean_absolute_difference_as_percent_of_the_mean_size": 43.1, "mean_absolute_difference_in_changes_between_members_as_percent_of_their_mean_size": null}}}]}